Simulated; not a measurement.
{"pair": "Hg–Tl", "atomic_numbers": [80, 81], "series": ["Short-range repulsion between Hg and another atom", "Short-range repulsion between Tl and another atom"], "about": "The energy of two neutral atoms as they're pushed together, over that of the separate atoms in the same method. It sets how an ion scatters and slows in plasma etching, sputtering and implantation. Each value is that of the lowest electronic state found with the nuclei at rest. A real collision can be too fast to stay in that state, and can eject electrons, and in a solid the neighbours change the last few eV.", "method": "All-electron calculations in PySCF, spin-unrestricted, with scalar relativity (spin-free X2C), Gaussian nuclei, density fitting and no spin–orbit coupling. The basis is Dyall's uncontracted all-electron triple-zeta one, to which we added even-tempered diffuse functions, and d and f functions in its gaps. It has no counterpoise correction. Of the functionals, r²SCAN is the main one, and only ωB97M-V has a term for dispersion.", "search": "At each distance r²SCAN searched the spins and the numbers of filled σ, π, δ and φ orbitals, in the like double-zeta basis, with real orbitals and the symmetry C2v. It moved one electron at a time, tried the neighbouring distances' configurations and orbitals, and tried opposite spins on the two atoms. The other methods ranked up to twelve of its configurations within 2 eV of its lowest, in that basis. Its own lowest few and each of theirs were then run in the triple-zeta basis, where each method gives its lowest. They all start from r²SCAN's orbitals, so they can miss a state that it puts higher or lacks, as where Hartree–Fock would part the two spins further, or slide into another of the same symmetry. No solution's stability was tested, so one may be a saddle point, and too high. For each free atom, up to eight within 2 eV were run in every method. A d-block atom was also run from every high-spin filling of its s and d orbitals, and of their hybrids. Under about 100 eV, Hartree–Fock then made a like search of its own for the pair, and gives the lower of its two results. MP2 and CCSD(T) weren't run on that search's states.", "correlated_methods": "CCSD(T) is unrestricted MP2 in the triple-zeta basis, plus the difference between CCSD(T) and MP2 in the double-zeta one, without its highest empty orbitals. For the pair it's the lowest over the configurations that are lowest in r²SCAN, ωB97M-V or MP2. A run with an amplitude over 0.6 has broken down, and isn't counted, for the pair or for an atom. CCSD(T) also needs the same Hartree–Fock determinant in both bases. So under 100 eV it isn't given where a jump in the difference between their MP2 correlation energies suggests otherwise, as at about 0.2% of points. MP2 and CCSD(T) correlate the outer 25 of the 161 electrons, and are given only at distances where a gap still lies between those and the rest. In MP2 tests of four heavy pairs that freeze shallow shells, that raised the repulsion by up to 4% at 20 to 110 eV, and by up to 16% at a few eV.", "formulas": "ZBL, Kr–C and Molière aren't calculations of this pair. They're the general screened Coulomb formulas that simulators of sputtering and implantation use, with the last two on Firsov's screening length, as in SDTrimSP's manual (Mutzke et al., report IPP 2019-02).", "numerical_checks": "A sample of 89 pairs was searched again, about twice as widely. Atoms with open d shells are the hardest to search, and there is one such atom in 39 of those pairs, and two in 14. Of the sample's 1845 distances, the second search was over 0.05 eV lower at 5 (at worst by 0.08 eV, for Mg–La at 2.2 Å, or 4% of its energy of 2.11 eV), and the first at 4 (at worst by 0.12 eV, for Br–Zr at 2 Å, or 7.1% of its energy of -1.67 eV). At 24 test geometries of 12 pairs, a much finer grid, exact integrals on the same density, and dropping fewer nearly dependent functions each moved r²SCAN's repulsion by at most 0.004 eV, and at most 0.7%.", "lab_check": "This sort of pair hasn't been checked against measurements, which we have only for pairs of noble gases. Pairs of noble gases missed our check against 26 curves of 14 pairs, which were fitted to the scattering of fast beams between 1954 and 1974, and mostly come from one review (Leonas, Sov. Phys. Usp. 15, 266 (1973)). At the middles of those curves, from 0.4 to 78 eV, r²SCAN's closest approach is off by a mean 5.4% (the mark was 5%, the signed mean is +3.7% and the worst 13%), CCSD(T)'s by 5.4% and the ZBL formula's by 9.7%. In its changes between pairs, of a mean 0.61 Å, r²SCAN is off by 21% (the mark was a third), with the right sign in 219 of the 222 over 0.1 Å.", "doubts": ["All the methods lack spin–orbit coupling, which is strong in Tl. In rough tests of six pairs with W, Pt, Pb or Bi (smeared r²SCAN without spin, in the double-zeta basis), it raised the repulsion by 8 to 48% at 2 to 5 eV, and moved it by up to 5% near 35 eV, and by at most 0.6% over 200 eV. So the last few eV are probably too low, and the free atom's spin needn't be the real one's."], "free_atoms_in_r²SCAN": {"Hg": {"spin": 0, "highest_filled_level_eV": -7.01}, "Tl": {"spin": 1, "highest_filled_level_eV": -2.89}}, "energies_eV": [{"distance_Å": 0.45, "r²SCAN": 8381.0, "LDA": 8359.0, "PBE0": 8374.5, "ωB97M-V": 8379.1, "Hartree–Fock": 8389.5, "MP2": 8382.7, "CCSD(T)": 8384.3, "ZBL": 9704.8, "Kr–C": 7835.4, "Molière": 10112.5}, {"distance_Å": 0.5, "r²SCAN": 5847.8, "LDA": 5830.3, "PBE0": 5842.5, "ωB97M-V": 5846.0, "Hartree–Fock": 5852.5, "ZBL": 6936.2, "Kr–C": 5502.6, "Molière": 7293.2}, {"distance_Å": 0.6, "r²SCAN": 3099.1, "LDA": 3085.4, "PBE0": 3095.8, "ωB97M-V": 3098.5, "Hartree–Fock": 3103.3, "ZBL": 3735.9, "Kr–C": 2863.2, "Molière": 3912.4}, {"distance_Å": 0.7, "r²SCAN": 1764.9, "LDA": 1754.6, "PBE0": 1762.5, "ωB97M-V": 1764.5, "Hartree–Fock": 1770.0, "ZBL": 2122.2, "Kr–C": 1570.0, "Molière": 2161.2}, {"distance_Å": 0.8, "r²SCAN": 1047.1, "LDA": 1039.1, "PBE0": 1045.6, "ωB97M-V": 1047.2, "Hartree–Fock": 1052.4, "ZBL": 1255.0, "Kr–C": 892.6, "Molière": 1219.1}, {"distance_Å": 0.9, "r²SCAN": 643.5, "LDA": 637.3, "PBE0": 642.6, "ωB97M-V": 643.7, "Hartree–Fock": 648.4, "MP2": 645.7, "CCSD(T)": 646.6, "ZBL": 766.9, "Kr–C": 520.6, "Molière": 698.7}, {"distance_Å": 1.0, "r²SCAN": 407.8, "LDA": 402.8, "PBE0": 407.2, "ωB97M-V": 408.1, "Hartree–Fock": 412.3, "MP2": 409.5, "CCSD(T)": 410.5, "ZBL": 481.9, "Kr–C": 309.2, "Molière": 405.4}, {"distance_Å": 1.1, "r²SCAN": 263.5, "LDA": 259.5, "PBE0": 263.3, "ωB97M-V": 264.0, "Hartree–Fock": 267.9, "MP2": 264.8, "CCSD(T)": 265.8, "ZBL": 310.5, "Kr–C": 186.2, "Molière": 237.6}, {"distance_Å": 1.2, "r²SCAN": 173.0, "LDA": 169.7, "PBE0": 173.0, "ωB97M-V": 173.6, "Hartree–Fock": 177.1, "MP2": 173.7, "CCSD(T)": 174.9, "ZBL": 204.5, "Kr–C": 113.3, "Molière": 140.4}, {"distance_Å": 1.3, "r²SCAN": 114.5, "LDA": 112.0, "PBE0": 114.6, "ωB97M-V": 115.3, "Hartree–Fock": 117.8, "MP2": 114.7, "CCSD(T)": 115.9, "ZBL": 137.5, "Kr–C": 69.5, "Molière": 83.59}, {"distance_Å": 1.4, "r²SCAN": 75.53, "LDA": 73.58, "PBE0": 75.7, "ωB97M-V": 76.23, "Hartree–Fock": 77.98, "MP2": 75.55, "CCSD(T)": 76.52, "ZBL": 94.08, "Kr–C": 42.92, "Molière": 50.04}, {"distance_Å": 1.5, "r²SCAN": 50.09, "LDA": 48.34, "PBE0": 50.29, "ωB97M-V": 50.71, "Hartree–Fock": 51.85, "MP2": 49.96, "CCSD(T)": 50.78, "ZBL": 65.43, "Kr–C": 26.66, "Molière": 30.11}, {"distance_Å": 1.6, "r²SCAN": 32.88, "LDA": 31.34, "PBE0": 33.06, "ωB97M-V": 33.38, "Hartree–Fock": 34.73, "MP2": 32.58, "CCSD(T)": 33.34, "ZBL": 46.15, "Kr–C": 16.63, "Molière": 18.2}, {"distance_Å": 1.8, "r²SCAN": 13.94, "LDA": 12.84, "PBE0": 14.17, "ωB97M-V": 14.4, "Hartree–Fock": 15.69, "MP2": 13.66, "CCSD(T)": 14.28, "ZBL": 23.79, "Kr–C": 6.553, "Molière": 6.726}, {"distance_Å": 2.0, "r²SCAN": 5.689, "LDA": 4.869, "PBE0": 5.929, "ωB97M-V": 6.102, "Hartree–Fock": 7.157, "MP2": 5.497, "CCSD(T)": 5.988, "ZBL": 12.72, "Kr–C": 2.614, "Molière": 2.516}, {"distance_Å": 2.2, "r²SCAN": 2.115, "LDA": 1.483, "PBE0": 2.329, "ωB97M-V": 2.464, "Hartree–Fock": 3.334, "MP2": 2.01, "CCSD(T)": 2.389, "ZBL": 6.991, "Kr–C": 1.054, "Molière": 0.951}, {"distance_Å": 2.4, "r²SCAN": 0.594, "LDA": 0.097, "PBE0": 0.772, "ωB97M-V": 0.877, "Hartree–Fock": 1.589, "MP2": 0.553, "CCSD(T)": 0.842, "ZBL": 3.917, "Kr–C": 0.428, "Molière": 0.362}, {"distance_Å": 2.6, "r²SCAN": -0.022, "LDA": -0.417, "PBE0": 0.119, "ωB97M-V": 0.2, "Hartree–Fock": 0.773, "MP2": -0.028, "CCSD(T)": 0.192, "ZBL": 2.226, "Kr–C": 0.175, "Molière": 0.139}, {"distance_Å": 2.8, "r²SCAN": -0.24, "LDA": -0.555, "PBE0": -0.13, "ωB97M-V": -0.071, "Hartree–Fock": 0.382, "MP2": -0.233, "CCSD(T)": -0.066, "ZBL": 1.279, "Kr–C": 0.072, "Molière": 0.054}], "closest_approach": {"about": "The turning point of a head-on collision with that energy in the centre-of-mass frame, by interpolating each method's energies.", "values": [{"energy_eV": 1, "distance_Å": {"r²SCAN": 2.327, "LDA": 2.251, "PBE0": 2.358, "ωB97M-V": 2.377, "Hartree–Fock": 2.528, "MP2": 2.317, "CCSD(T)": 2.37, "ZBL": 2.89, "Kr–C": 2.212, "Molière": 2.19}, "formulas'_errors_in_%_of_r²SCAN's_distance": {"ZBL": 24.2, "Kr–C": -5.0, "Molière": -5.9}, "of_the_methods_but_Hartree–Fock": {"spread_in_%_of_r²SCAN's_distance": 5.4, "against_ZBL": "all stop the atoms closer together"}}, {"energy_eV": 3, "distance_Å": {"r²SCAN": 2.133, "LDA": 2.089, "PBE0": 2.148, "ωB97M-V": 2.158, "Hartree–Fock": 2.228, "MP2": 2.124, "CCSD(T)": 2.152, "ZBL": 2.494, "Kr–C": 1.97, "Molière": 1.964}, "formulas'_errors_in_%_of_r²SCAN's_distance": {"ZBL": 16.9, "Kr–C": -7.6, "Molière": -7.9}, "of_the_methods_but_Hartree–Fock": {"spread_in_%_of_r²SCAN's_distance": 3.3, "against_ZBL": "all stop the atoms closer together"}}, {"energy_eV": 10, "distance_Å": {"r²SCAN": 1.876, "LDA": 1.854, "PBE0": 1.881, "ωB97M-V": 1.886, "Hartree–Fock": 1.914, "MP2": 1.87, "CCSD(T)": 1.883, "ZBL": 2.08, "Kr–C": 1.709, "Molière": 1.72}, "formulas'_errors_in_%_of_r²SCAN's_distance": {"ZBL": 10.9, "Kr–C": -8.9, "Molière": -8.3}, "of_the_methods_but_Hartree–Fock": {"spread_in_%_of_r²SCAN's_distance": 1.7, "against_ZBL": "all stop the atoms closer together"}}, {"energy_eV": 30, "distance_Å": {"r²SCAN": 1.622, "LDA": 1.61, "PBE0": 1.623, "ωB97M-V": 1.625, "Hartree–Fock": 1.636, "MP2": 1.619, "CCSD(T)": 1.625, "ZBL": 1.729, "Kr–C": 1.475, "Molière": 1.501}, "formulas'_errors_in_%_of_r²SCAN's_distance": {"ZBL": 6.6, "Kr–C": -9.0, "Molière": -7.4}, "of_the_methods_but_Hartree–Fock": {"spread_in_%_of_r²SCAN's_distance": 0.9, "against_ZBL": "all stop the atoms closer together"}}, {"energy_eV": 100, "distance_Å": {"r²SCAN": 1.333, "LDA": 1.327, "PBE0": 1.333, "ωB97M-V": 1.334, "Hartree–Fock": 1.34, "MP2": 1.333, "CCSD(T)": 1.336, "ZBL": 1.384, "Kr–C": 1.225, "Molière": 1.265}, "formulas'_errors_in_%_of_r²SCAN's_distance": {"ZBL": 3.8, "Kr–C": -8.0, "Molière": -5.0}, "of_the_methods_but_Hartree–Fock": {"spread_in_%_of_r²SCAN's_distance": 0.6, "against_ZBL": "all stop the atoms closer together"}}, {"energy_eV": 300, "distance_Å": {"r²SCAN": 1.07, "LDA": 1.067, "PBE0": 1.07, "ωB97M-V": 1.07, "Hartree–Fock": 1.073, "MP2": 1.071, "CCSD(T)": 1.072, "ZBL": 1.108, "Kr–C": 1.006, "Molière": 1.056}, "formulas'_errors_in_%_of_r²SCAN's_distance": {"ZBL": 3.6, "Kr–C": -6.0, "Molière": -1.3}, "of_the_methods_but_Hartree–Fock": {"spread_in_%_of_r²SCAN's_distance": 0.5, "against_ZBL": "all stop the atoms closer together"}}, {"energy_eV": 1000, "distance_Å": {"r²SCAN": 0.809, "LDA": 0.808, "PBE0": 0.809, "ωB97M-V": 0.809, "Hartree–Fock": 0.81, "ZBL": 0.845, "Kr–C": 0.779, "Molière": 0.835}, "formulas'_errors_in_%_of_r²SCAN's_distance": {"ZBL": 4.5, "Kr–C": -3.7, "Molière": 3.2}, "of_the_methods_but_Hartree–Fock": {"spread_in_%_of_r²SCAN's_distance": 0.2, "against_ZBL": "all stop the atoms closer together"}}, {"energy_eV": 3000, "distance_Å": {"r²SCAN": 0.605, "LDA": 0.605, "PBE0": 0.605, "ωB97M-V": 0.605, "Hartree–Fock": 0.606, "ZBL": 0.638, "Kr–C": 0.593, "Molière": 0.644}, "formulas'_errors_in_%_of_r²SCAN's_distance": {"ZBL": 5.3, "Kr–C": -2.1, "Molière": 6.4}, "of_the_methods_but_Hartree–Fock": {"spread_in_%_of_r²SCAN's_distance": 0.1, "against_ZBL": "all stop the atoms closer together"}}]}, "momentum_transfer_cross_section": {"about": "The classical scattering integral of 1 − cos θ over the impact area, at that energy in the centre-of-mass frame, by our own quadrature. A calculated curve counts only where it's positive, so the pair's attraction is left out. The nuclear stopping is the energy that the moving atom loses to one at rest, integrated over the impact area, and so is that area times half its loss in a head-on collision. It's for the elements' mean masses, and leaves out electronic stopping.", "values": [{"energy_eV": 100, "area_Å²": {"r²SCAN": 6.3, "LDA": 6.25, "PBE0": 6.31, "ωB97M-V": 6.32, "Hartree–Fock": 6.35, "MP2": 6.3, "CCSD(T)": 6.33, "ZBL": 6.85, "Kr–C": 5.26, "Molière": 5.55}, "formulas'_errors_in_%_of_r²SCAN's_area": {"ZBL": 8.6, "Kr–C": -16.6, "Molière": -12.0}, "nuclear_stopping": {"Hg on Tl": {"energy_in_the_laboratory_eV": 198, "eV_Å²": {"r²SCAN": 624.0, "ZBL": 678.0}}, "Tl on Hg": {"energy_in_the_laboratory_eV": 202, "eV_Å²": {"r²SCAN": 636.0, "ZBL": 691.0}}}}, {"energy_eV": 300, "area_Å²": {"r²SCAN": 4.18, "LDA": 4.16, "PBE0": 4.18, "ωB97M-V": 4.19, "Hartree–Fock": 4.21, "MP2": 4.19, "CCSD(T)": 4.2, "ZBL": 4.45, "Kr–C": 3.62, "Molière": 3.94}, "formulas'_errors_in_%_of_r²SCAN's_area": {"ZBL": 6.5, "Kr–C": -13.5, "Molière": -5.9}, "nuclear_stopping": {"Hg on Tl": {"energy_in_the_laboratory_eV": 594, "eV_Å²": {"r²SCAN": 1240.0, "ZBL": 1320.0}}, "Tl on Hg": {"energy_in_the_laboratory_eV": 606, "eV_Å²": {"r²SCAN": 1270.0, "ZBL": 1350.0}}}}, {"energy_eV": 1000, "area_Å²": {"r²SCAN": 2.45, "LDA": 2.44, "PBE0": 2.45, "ωB97M-V": 2.45, "Hartree–Fock": 2.46, "ZBL": 2.65, "Kr–C": 2.24, "Molière": 2.54}, "formulas'_errors_in_%_of_r²SCAN's_area": {"ZBL": 8.0, "Kr–C": -8.8, "Molière": 3.3}, "nuclear_stopping": {"Hg on Tl": {"energy_in_the_laboratory_eV": 1981, "eV_Å²": {"r²SCAN": 2430.0, "ZBL": 2630.0}}, "Tl on Hg": {"energy_in_the_laboratory_eV": 2019, "eV_Å²": {"r²SCAN": 2480.0, "ZBL": 2670.0}}}}, {"energy_eV": 3000, "area_Å²": {"r²SCAN": 1.41, "LDA": 1.41, "PBE0": 1.41, "ωB97M-V": 1.41, "Hartree–Fock": 1.41, "ZBL": 1.55, "Kr–C": 1.34, "Molière": 1.57}, "formulas'_errors_in_%_of_r²SCAN's_area": {"ZBL": 10.0, "Kr–C": -5.3, "Molière": 10.9}, "nuclear_stopping": {"Hg on Tl": {"energy_in_the_laboratory_eV": 5944, "eV_Å²": {"r²SCAN": 4200.0, "ZBL": 4620.0}}, "Tl on Hg": {"energy_in_the_laboratory_eV": 6057, "eV_Å²": {"r²SCAN": 4280.0, "ZBL": 4710.0}}}}]}, "electronic_states": {"about": "In r²SCAN. The screening is the energy as a share of the bare nuclei's repulsion. The spin is the excess of electrons with one spin over those with the other, or 2S. Where S² is well over S(S + 1), the determinant mixes several spin states, and its spin needn't be the true ground state's. Other methods' spins are given where their lowest configuration's differs. A dipole is positive if the second atom's end is. The next configuration's energy is over the lowest's, and is given only where one that was run lies within 1 eV. It has to differ in its numbers of σ, π, δ or φ electrons, or of doubly filled orbitals.", "values": [{"distance_Å": 0.45, "screening": 0.0404, "electrons": "53 σ, 64 π, 32 δ, 12 φ", "spin": 1, "S²": 0.75, "highest_filled_level_eV": -3.23, "dipole_D": -0.15, "next_configuration_eV": 0.61, "starts_tried": 15}, {"distance_Å": 0.5, "screening": 0.0313, "electrons": "54 σ, 64 π, 32 δ, 11 φ", "spin": 1, "S²": 0.75, "highest_filled_level_eV": -3.62, "dipole_D": 0.26, "starts_tried": 18}, {"distance_Å": 0.6, "screening": 0.0199, "electrons": "54 σ, 66 π, 32 δ, 9 φ", "spin": 3, "S²": 3.75, "highest_filled_level_eV": -2.89, "dipole_D": 0.49, "next_configuration_eV": 0.59, "starts_tried": 24}, {"distance_Å": 0.7, "screening": 0.0132, "electrons": "54 σ, 67 π, 32 δ, 8 φ", "spin": 1, "S²": 0.76, "highest_filled_level_eV": -2.95, "dipole_D": 0.48, "starts_tried": 17}, {"distance_Å": 0.8, "screening": 0.00898, "electrons": "54 σ, 67 π, 32 δ, 8 φ", "spin": 1, "S²": 0.75, "highest_filled_level_eV": -3.69, "dipole_D": 0.51, "starts_tried": 7}, {"distance_Å": 0.9, "screening": 0.00621, "electrons": "54 σ, 67 π, 32 δ, 8 φ", "spin": 1, "S²": 0.75, "highest_filled_level_eV": -5.03, "dipole_D": 0.52, "starts_tried": 6}, {"distance_Å": 1.0, "screening": 0.00437, "electrons": "54 σ, 67 π, 32 δ, 8 φ", "spin": 1, "S²": 0.75, "highest_filled_level_eV": -6.78, "dipole_D": 0.16, "starts_tried": 6}, {"distance_Å": 1.1, "screening": 0.00311, "electrons": "54 σ, 67 π, 32 δ, 8 φ", "spin": 1, "S²": 0.76, "highest_filled_level_eV": -6.01, "dipole_D": 0.35, "starts_tried": 6}, {"distance_Å": 1.2, "screening": 0.00222, "electrons": "54 σ, 67 π, 32 δ, 8 φ", "spin": 1, "S²": 0.76, "highest_filled_level_eV": -5.06, "dipole_D": 0.29, "starts_tried": 11}, {"distance_Å": 1.3, "screening": 0.0016, "electrons": "55 σ, 66 π, 32 δ, 8 φ", "spin": 3, "S²": 3.76, "highest_filled_level_eV": -4.8, "dipole_D": 0.35, "next_configuration_eV": 0.68, "starts_tried": 11}, {"distance_Å": 1.4, "screening": 0.00113, "electrons": "55 σ, 66 π, 32 δ, 8 φ", "spin": 3, "S²": 3.76, "highest_filled_level_eV": -5.16, "dipole_D": 0.32, "starts_tried": 11}, {"distance_Å": 1.5, "screening": 0.000805, "electrons": "55 σ, 66 π, 32 δ, 8 φ", "spin": 3, "S²": 3.76, "highest_filled_level_eV": -4.81, "dipole_D": 0.25, "spin_in_other_methods": {"LDA": 1, "MP2": 1}, "next_configuration_eV": 0.13, "starts_tried": 12}, {"distance_Å": 1.6, "screening": 0.000564, "electrons": "56 σ, 65 π, 32 δ, 8 φ", "spin": 1, "S²": 0.75, "highest_filled_level_eV": -4.42, "dipole_D": 0.17, "spin_in_other_methods": {"Hartree–Fock": 3}, "next_configuration_eV": 0.54, "starts_tried": 10}, {"distance_Å": 1.8, "screening": 0.000269, "electrons": "56 σ, 65 π, 32 δ, 8 φ", "spin": 1, "S²": 0.75, "highest_filled_level_eV": -4.01, "dipole_D": 0.11, "starts_tried": 10}, {"distance_Å": 2.0, "screening": 0.000122, "electrons": "56 σ, 65 π, 32 δ, 8 φ", "spin": 1, "S²": 0.75, "highest_filled_level_eV": -3.75, "dipole_D": 0.09, "starts_tried": 10}, {"distance_Å": 2.2, "screening": 4.99e-05, "electrons": "56 σ, 65 π, 32 δ, 8 φ", "spin": 1, "S²": 0.75, "highest_filled_level_eV": -3.56, "dipole_D": 0.1, "starts_tried": 9}, {"distance_Å": 2.4, "screening": 1.53e-05, "electrons": "56 σ, 65 π, 32 δ, 8 φ", "spin": 1, "S²": 0.75, "highest_filled_level_eV": -3.41, "dipole_D": 0.12, "next_configuration_eV": 0.86, "starts_tried": 7}, {"distance_Å": 2.6, "screening": -6.22e-07, "electrons": "56 σ, 65 π, 32 δ, 8 φ", "spin": 1, "S²": 0.75, "highest_filled_level_eV": -3.28, "dipole_D": 0.13, "next_configuration_eV": 0.61, "starts_tried": 6}, {"distance_Å": 2.8, "screening": -7.21e-06, "electrons": "56 σ, 65 π, 32 δ, 8 φ", "spin": 1, "S²": 0.75, "highest_filled_level_eV": -3.18, "dipole_D": 0.11, "next_configuration_eV": 0.42, "starts_tried": 6}]}, "convergence_with_the_basis": [{"distance_Å": 0.6, "r²SCAN_eV": {"double_zeta": 3145.6, "triple_zeta": 3099.1, "quadruple_zeta": 3088.8}, "triple_over_quadruple_in_%": 0.3}, {"distance_Å": 1.1, "r²SCAN_eV": {"double_zeta": 269.8, "triple_zeta": 263.5, "quadruple_zeta": 261.8}, "triple_over_quadruple_in_%": 0.7}, {"distance_Å": 1.6, "r²SCAN_eV": {"double_zeta": 33.56, "triple_zeta": 32.88, "quadruple_zeta": 32.75}, "triple_over_quadruple_in_%": 0.4}, {"distance_Å": 2.2, "r²SCAN_eV": {"double_zeta": 2.204, "triple_zeta": 2.115, "quadruple_zeta": 2.093}, "triple_over_quadruple_in_%": 1.0}], "against_VASP": {"about": "How close VASP's PAW files can come. These are other runs than those above: r²SCAN without spin and with Fermi smearing of 0.3 eV, for the pair and its atoms, so that both codes treat spin and occupations alike. The values are free energies. VASP had its PBE-made files, a cubic box of 11 Å and the stated cutoff. Its error is against PySCF with all electrons, and includes those of its frozen cores, its overlapping spheres, its cutoff and its box, and that of PySCF's basis. The box's reached 3.5% in tests with Cs, at 3 eV. VASP's error is given as a percentage only where the all-electron repulsion is over 3 eV. A null is a run that didn't converge or finish, as VASP's may not where its spheres overlap far.", "values": [{"distance_Å": 1.2, "all_electrons_eV": 173.0, "VASP_eV": {"Hg and Tl at 400 eV": 26.72, "Hg and Tl_d at 400 eV": 121.3, "Hg_sv_GW and Tl_sv_GW at 900 eV": 183.4}, "error_in_%": {"Hg and Tl at 400 eV": -84.6, "Hg and Tl_d at 400 eV": -29.9, "Hg_sv_GW and Tl_sv_GW at 900 eV": 6.0}}, {"distance_Å": 1.3, "all_electrons_eV": 114.9, "VASP_eV": {"Hg and Tl at 400 eV": 21.32, "Hg and Tl_d at 400 eV": 86.03, "Hg_sv_GW and Tl_sv_GW at 900 eV": 119.5}, "error_in_%": {"Hg and Tl at 400 eV": -81.4, "Hg and Tl_d at 400 eV": -25.1, "Hg_sv_GW and Tl_sv_GW at 900 eV": 4.1}}, {"distance_Å": 1.4, "all_electrons_eV": 76.07, "VASP_eV": {"Hg and Tl at 400 eV": 17.76, "Hg and Tl_d at 400 eV": 61.13, "Hg_sv_GW and Tl_sv_GW at 900 eV": 78.09}, "error_in_%": {"Hg and Tl at 400 eV": -76.6, "Hg and Tl_d at 400 eV": -19.6, "Hg_sv_GW and Tl_sv_GW at 900 eV": 2.6}}, {"distance_Å": 1.5, "all_electrons_eV": 50.13, "VASP_eV": {"Hg and Tl at 400 eV": 15.1, "Hg and Tl_d at 400 eV": 43.13, "Hg_sv_GW and Tl_sv_GW at 900 eV": 50.99}, "error_in_%": {"Hg and Tl at 400 eV": -69.9, "Hg and Tl_d at 400 eV": -14.0, "Hg_sv_GW and Tl_sv_GW at 900 eV": 1.7}}, {"distance_Å": 1.6, "all_electrons_eV": 32.88, "VASP_eV": {"Hg and Tl at 400 eV": 12.79, "Hg and Tl_d at 400 eV": 30.03, "Hg_sv_GW and Tl_sv_GW at 900 eV": 33.27}, "error_in_%": {"Hg and Tl at 400 eV": -61.1, "Hg and Tl_d at 400 eV": -8.7, "Hg_sv_GW and Tl_sv_GW at 900 eV": 1.2}}, {"distance_Å": 1.8, "all_electrons_eV": 13.93, "VASP_eV": {"Hg and Tl at 400 eV": 8.478, "Hg and Tl_d at 400 eV": 13.89, "Hg_sv_GW and Tl_sv_GW at 900 eV": 14.07}, "error_in_%": {"Hg and Tl at 400 eV": -39.1, "Hg and Tl_d at 400 eV": -0.3, "Hg_sv_GW and Tl_sv_GW at 900 eV": 1.0}}, {"distance_Å": 2.0, "all_electrons_eV": 5.679, "VASP_eV": {"Hg and Tl at 400 eV": 4.767, "Hg and Tl_d at 400 eV": 5.937, "Hg_sv_GW and Tl_sv_GW at 900 eV": 5.735}, "error_in_%": {"Hg and Tl at 400 eV": -16.1, "Hg and Tl_d at 400 eV": 4.6, "Hg_sv_GW and Tl_sv_GW at 900 eV": 1.0}}, {"distance_Å": 2.2, "all_electrons_eV": 2.102, "VASP_eV": {"Hg and Tl at 400 eV": 2.159, "Hg and Tl_d at 400 eV": 2.242, "Hg_sv_GW and Tl_sv_GW at 900 eV": 2.129}}, {"distance_Å": 2.4, "all_electrons_eV": 0.578, "VASP_eV": {"Hg and Tl at 400 eV": 0.675, "Hg and Tl_d at 400 eV": 0.64, "Hg_sv_GW and Tl_sv_GW at 900 eV": 0.594}}]}, "run_times": ["a free atom's levels in PySCF, in r²SCAN and then Hartree–Fock, to choose its frozen core, 2 runs (1 atoms): 8 to 9 s each on 16 vCPUs (AMD EPYC).", "all-electron runs of a free atom in PySCF: a search of its configurations in r²SCAN, and then LDA, PBE0, ωB97M-V, Hartree–Fock, MP2 and CCSD(T), 2 runs (1 atoms): 48 to 54 s each on 16 vCPUs (AMD EPYC, Intel Xeon).", "all-electron runs of the pair at each distance in PySCF: a search of its configurations in r²SCAN, and then LDA, PBE0, ωB97M-V, Hartree–Fock, MP2 and CCSD(T) (2 atoms): 9,129 s on 32 vCPUs (Intel Xeon).", "a search of the pair's configurations, in all-electron Hartree–Fock in PySCF (2 atoms): 2,799 s on 32 vCPUs (Intel Xeon).", "all-electron r²SCAN single points without spin in PySCF, of the pair and its atoms (2 atoms): 579 s on 16 vCPUs (AMD EPYC)."]}